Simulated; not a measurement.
{"step": "HCOOH* → CHOH* + O*", "covered_by": "chd*, 2 in the cell, or 1.2 a nm²", "abbreviations": {"chd": "1,3-cyclohexadiene, C6H8"}, "face": "Ru(10-15)", "about": "Part of a network of reactions for the thermal atomic layer deposition of Ru on itself. The slab was cut from the crystal at rev-vdW-DF2's lattice (a = 2.711, c = 4.276 Å), and is 7.2 Å thick, with its lowest 50% of atoms held. It has narrow (0001) terraces, between steps of both close-packed sorts. In rev-vdW-DF2's tests of this slab with Cl, CO and an adatom, a finer k-mesh than the energies' moved an energy of adsorption by up to 0.01 eV (0.6%), a wider cell (where the site was the same) by 0.01 eV (0.6%), and more held layers by 0.13 eV (7.0%), where the percentages are of those energies' mean size.", "method": "Plane-wave PAW DFT in our DFT code. rev-vdW-DF2 made the structures and vibrations, from starts that learned potentials proposed, and r²SCAN+rVV10, optB88-vdW and RPBE are single points on those structures. optB88-vdW is close kin to rev-vdW-DF2, so their agreement shows little. RPBE has no dispersion, so it binds large fragments too weakly, to the slab and to each other. A star marks what is adsorbed. Energies are electronic, with no zero-point energy unless they say so. PET-MAD ran with D3 dispersion. The slab is Ru100, with its lowest 50 atoms held, in a cell of 1.69 nm² by 25 Å, with a dipole correction. Its k-mesh is 2×2 shifted for structures and 2×2 shifted for energies, which are extrapolated from a Gaussian smearing of 0.2 eV. Each energy had a search for lower electronic states. rev-vdW-DF2's also tested for a magnet, and the other methods have spin only where it found one. In a bond or a structure the slab's atoms are marked (s) and the layer's (l), and z is from the slab's highest atom under the layer alone. Atoms count as bonded within 1.22 times the sum of their covalent radii plus 0.1 Å, and hollows of different stacking aren't told apart. Wavenumbers are with the slab held still, so by the reduced mass the stretch of a bond to one of its atoms is too low, by up to about half where that atom is much the lighter. The layer is held still too, so the stretch of a heavy atom's bond to one of its light atoms can be several times too low. The layer's copies are spectators, and whatever the equation names is added to them. Every structure has that same count, which stay whole on the slab but are arranged anew, and its energy is taken against the layer alone, as its own search arranged it, which needn't be the lowest way. What is added can squeeze the spectators into the rest of a small cell, which can cost more than on a wide face at this coverage. Only a metal atom that is added, bare or in a complex, may bond to spectators, and not if one of its ligands is their like. Any other bond to one counts as another species, and so as another step. Whether such a layer would form, or last at a process's temperature, isn't tested here. Each reactant and product is at its lowest found, in a cell of its own with the whole layer.", "the_layer_alone_in_rev-vdW-DF2": {"copies_by_their_bonds": {"C to 1 Ru (×4)": 2}}, "search": "The learned potential PET-MAD began 18 scans and 40 guesses with the bonds half made, tried tops in 64 further arrangements of the spectators, and refined the lowest. DFT tried 3 of its lowest paths, and a lower one may exist. Moves between sites, of the spectators too, are taken to be faster than the step.", "known_errors": ["Against 15 barriers of small molecules on Ru, Rh, Ir and NiAl, derived from measurements (three are those of functionals that match molecular beams, one of them RPBE), the mean absolute error was 0.41 eV (46% of the mean size) in rev-vdW-DF2, 0.50 (55%) in r²SCAN+rVV10, 0.35 (39%) in optB88-vdW and 0.16 (18%) in RPBE. On average rev-vdW-DF2 put the 7 from the gas 0.56 eV (77%) too low, the 5 splittings on the surface 0.29 eV (31%) too low and the 3 recombinations 0.28 eV (22%) too high. In rev-vdW-DF2, 29 differences between them of over 0.2 eV (0.87 on average) were 58% off, and 86% had the right sign. So rev-vdW-DF2 missed our pass mark (0.2 eV and 25%, with differences under 50% off and 85% right in sign). RPBE met it. Trends between faces are barely tested. No measured case had a halogen, a precursor or a large ligand, or was on Mo or a silicide.", "That check is of clean faces. Among spectators only two values were checked, water's binding among O on Ru and CO's barrier to burning among O on Rh (with 0.44 of a layer, against the measured 0.5), and the mean absolute error was 0.18 eV (20% of the mean size) in rev-vdW-DF2, 0.33 (37%) in r²SCAN+rVV10, 0.18 (21%) in optB88-vdW and 0.27 (30%) in RPBE. These are too few for a pass.", "A lower arrangement may exist. A fragment that is no step's reactant has seldom had such a start.", "Of 161 random states and tops on covered faces, a search twice as long from another seed found one lower by over 0.1 eV for 29 (18%), by 1.12 eV at most, and only a higher one for 25. It found one for 1 of the 2 that had none.", "In 14 random cases with no spin in the narrower cells, VASP's r²SCAN+rVV10 gave the saddles' heights over their two ends within 0.008 eV of this program's on average (1.0% of their mean size), and 0.04 eV at worst."], "outcome": "The top is a saddle that was converged on DFT's forces, with a negative curvature along its mode. DFT relaxations from its two sides gave the structures before and after it. Those could stop at 0.05 eV/Å, so either may be a shelf and no true minimum.", "top_above_the_reactants_eV": {"covered": {"rev-vdW-DF2": 0.65, "r²SCAN+rVV10": 0.72, "optB88-vdW": 0.66, "RPBE": 0.69, "range": "0.07 eV, 10% of their mean size (0.07 eV without RPBE)"}, "clean": {"rev-vdW-DF2": 0.75, "r²SCAN+rVV10": 0.86, "optB88-vdW": 0.74, "RPBE": 0.87}}, "top_above_the_free_molecule_eV": {"covered": {"rev-vdW-DF2": -0.47, "r²SCAN+rVV10": -0.64, "optB88-vdW": -0.48, "RPBE": 0.38, "range": "1.02 eV, 207% of their mean size (0.17 eV without RPBE)", "signs": "differ, but only by RPBE's"}, "clean": {"rev-vdW-DF2": -0.56, "r²SCAN+rVV10": -0.74, "optB88-vdW": -0.55, "RPBE": 0.35}}, "top_above_the_products_eV": {"covered": {"rev-vdW-DF2": 1.53, "r²SCAN+rVV10": 1.61, "optB88-vdW": 1.53, "RPBE": 1.51, "range": "0.10 eV, 6% of their mean size (0.08 eV without RPBE)"}, "clean": {"rev-vdW-DF2": 1.34, "r²SCAN+rVV10": 1.44, "optB88-vdW": 1.33, "RPBE": 1.44}}, "reaction_energy_eV": {"covered": {"rev-vdW-DF2": -0.88, "r²SCAN+rVV10": -0.89, "optB88-vdW": -0.87, "RPBE": -0.81, "range": "0.08 eV, 9% of their mean size (0.02 eV without RPBE)", "signs": "agree"}, "clean": {"rev-vdW-DF2": -0.59, "r²SCAN+rVV10": -0.57, "optB88-vdW": -0.59, "RPBE": -0.57}}, "rise_of_the_top_from_the_clean_face_eV": {"rev-vdW-DF2": 0.08, "r²SCAN+rVV10": 0.1, "optB88-vdW": 0.06, "RPBE": 0.04, "range": "0.06 eV, of values near zero (0.04 eV without RPBE)", "signs": "agree"}, "rates": {"about": "By transition-state theory, at kT/h over the highest in free energy of the top and the two sides, with no tunnelling, diffusion or count of equivalent paths. Where two fragments meet, a constant is per site, and is to be multiplied by both coverages. The adsorbate's atoms vibrate harmonically on a rigid slab, with imaginary modes and those under 50 cm⁻¹ raised to that, which understates the entropy of what is loosely bound. They leave out the layer's own vibrations and the entropy of its arrangements.", "°C": [200, 300, 400], "forward": {"rev-vdW-DF2_zero_point_change_to_the_top_eV": -0.04, "rev-vdW-DF2_prefactor_over_the_top_at_300_°C_per_s": "3.5e+12", "log10_rate_constant_per_s": {"rev-vdW-DF2": [6.0, 7.1, 8.0], "r²SCAN+rVV10": [5.2, 6.5, 7.5], "optB88-vdW": [5.9, 7.1, 7.9], "RPBE": [5.5, 6.8, 7.7], "range": [0.8, 0.6, 0.5], "range_without_RPBE": [0.8, 0.6, 0.5]}}, "backward": {"rev-vdW-DF2_zero_point_change_to_the_top_eV": 0.02, "rev-vdW-DF2_prefactor_over_the_top_at_300_°C_per_s": "4.8e+12", "log10_rate_constant_per_s": {"rev-vdW-DF2": [-3.8, -1.0, 1.1], "r²SCAN+rVV10": [-4.7, -1.7, 0.5], "optB88-vdW": [-3.9, -1.0, 1.1], "RPBE": [-3.6, -0.7, 1.3], "range": [1.1, 1.0, 0.8], "range_without_RPBE": [0.9, 0.7, 0.6]}}, "from_the_gas": {"about": "Of an ideal gas that is trapped at every collision, and then either leaves or takes this step, on 15 sites a nm². It assumes a free way to where the path begins, which may be a ready hole in the layer, so the real chance may be orders of magnitude lower.", "collisions_per_site_and_s_at_10_Pa": [12000.0, 11000.0, 10000.0], "log10_chance_per_collision_if_the_way_in_is_free": {"rev-vdW-DF2": [-0.1, -0.4, -0.8], "r²SCAN+rVV10": [0.0, 0.0, -0.1], "optB88-vdW": [-0.1, -0.3, -0.7], "RPBE": [-8.5, -7.7, -7.1], "range": [8.5, 7.7, 7.0], "range_without_RPBE": [0.1, 0.4, 0.7]}}}, "in_rev-vdW-DF2": {"apart": {"HCOOH*": "O to 1 Ru (×2); C to 1 Ru", "CHOH*": "C to 2 Ru", "O*": "O to 2 Ru"}, "along_the_path": {"before": {"eV_against_the_top_on_the_structures_mesh": -0.45, "parting_O1–C2_Å": 1.37, "bonded": "O to 2 Ru; C to 1 Ru"}, "top": {"eV_against_the_top_on_the_structures_mesh": 0.0, "parting_O1–C2_Å": 1.9, "bonded": "O to 2 Ru; C to 1 Ru"}, "after": {"eV_against_the_top_on_the_structures_mesh": -1.13, "parting_O1–C2_Å": 2.96, "bonded": "O to 2 Ru; C to 2 Ru"}}, "at_the_top": {"bonds_to_the_slab_Å": {"O1–Ru(s)": [1.91, 2.07], "C2–Ru(s)": [2.01]}, "own_bonds_Å": {"C2–H3": 1.1, "C2–O4": 1.32, "O4–H5": 1.0}, "bader_charge_e": -0.7, "bader_charges_e": {"O1": -0.82, "C2": 0.62, "H3": 0.08, "O4": -1.1, "H5": 0.53}, "work_function_eV": {"the_layer_alone": 4.21, "with_it": 4.23}, "wavenumbers_cm-1": "300i 81 110 254 290 335 430 521 654 956 1168 1242 1359 3008 3125", "to_the_nearest_spectators_Å": ["H5–H(l) 2.63", "O1–H(l) 3.04"], "structure_Å": "O1 0.00 0.00 1.43; C2 0.12 1.81 1.97; H3 -0.54 1.65 2.84; O4 1.31 2.21 2.37; H5 1.85 2.45 1.56; Ru(s) -0.49 1.49 0.08; Ru(s) 0.92 -0.99 0.07; H(l) 4.17 1.32 2.08; H(l) -2.14 -1.77 2.67"}}, "notes": ["Some of the clean face's values are from a cell of another width."], "doubts": ["The barrier to getting through the layer from the gas has no estimate here, and may be what limits this step.", "Some of these results are doubtful; see the notes after them."], "notes_on_the_results": {"doubts": ["In rev-vdW-DF2 1 of 5 starts of HCOOH* on the clean face didn't stay as they were. The lowest of those became COOH* + H*, 0.36 eV below the given state, which may be short-lived."]}, "run_times": ["a search for a fragment's layers with the learned potential PET-MAD (198 atoms): 7,000 s on 16 vCPUs (AMD EPYC).", "anneals by molecular dynamics, and relaxations with a learned potential, and not DFT (128 atoms): 88 s on one shared H100.", "relaxations with a learned potential, and not DFT (128 atoms): 2 s on one shared H100.", "rev-vdW-DF2 relaxation of a slab in our DFT code, 4 runs (128 atoms): 254 to 761 s each on 16 vCPUs (AMD EPYC).", "rev-vdW-DF2 single point on a slab in our DFT code, with a search for lower electronic states, 3 runs (128 to 133 atoms): 129 to 833 s each on 16 vCPUs (AMD EPYC, Intel Xeon).", "a search for a fragment's poses with the learned potential PET-MAD (105 atoms): 786 s on 16 vCPUs (AMD EPYC).", "a search for a step's saddles with the learned potential PET-MAD, 2 runs (105 to 133 atoms): 1,548 to 1,904 s each on 16 vCPUs (Intel Xeon).", "a search for a fragment's poses among spectators with the learned potential PET-MAD (133 atoms): 583 s on 16 vCPUs (Intel Xeon).", "rev-vdW-DF2 search for a saddle and its ends in our DFT code, with the learned potential PET-MAD choosing the steps (133 atoms): 1,587 s on 16 vCPUs (AMD EPYC).", "r²SCAN+rVV10 single point on a slab in our DFT code, with a search for lower electronic states, 2 runs (128 to 133 atoms): 284 to 318 s each on 16 vCPUs (AMD EPYC).", "optB88-vdW single point on a slab in our DFT code, with a search for lower electronic states, 2 runs (128 to 133 atoms): 104 to 118 s each on 16 vCPUs (AMD EPYC, Intel Xeon).", "RPBE single point on a slab in our DFT code, with a search for lower electronic states, 2 runs (128 to 133 atoms): 68 s each on 16 vCPUs (AMD EPYC).", "rev-vdW-DF2 force constants of an adsorbate by finite differences in our DFT code (133 atoms): 3,276 s on 16 vCPUs (Intel Xeon)."]}